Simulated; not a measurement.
{"formula": "CeOS", "space_group": "P4/nmm", "property": "orbital make-up of the electronic states", "method": {"name": "r²SCAN, with Löwdin's projections of the states", "program": "our DFT code", "known_error": "In our tests on 61 crystals, our DFT code and VASP agreed within 0.05 eV on a centre and 1 point on a share nine times in ten, but another choice of orbitals often changes a share by 10 to 60% of itself, and typically moves a centre by 0.1 eV, or by 0.3 for an early metal's d and 0.7 for a metal's p."}, "notes": ["Our DFT code projects the states on free atoms' orbitals, made orthogonal by Löwdin's method, and our own script averages over energy, so counts and shares are approximate.", "A shell's centre is the mean energy of the middle 80% of its filled states, over all its element's atoms, and its marks are the means around their 10% and 90% points. Its count includes its share of the bonds, so a formally empty shell has one too.", "What a shell has below the lowest energy that is counted, as in the 2s bands of N, O and F, is left out, so its count can be short.", "Energies are from the valence-band top, and states are counted down to −12 eV. A shell may have gaps between its marks, so its centre is a mean and needn't be a level. Weight in a distant band can pull a mark far out, and the centre too.", "The shares of the highest filled and the lowest empty state are means over any states that are degenerate with them. Those within 0.3 eV can differ, since a flatter band nearby can outweigh that state.", "The rest of the states lies in shells that aren't named, such as most elements' outer s, or in no orbital, as between the atoms. Most metals' empty p shells aren't projected on, so their neighbours' counts and shares take in part of that weight.", "The d shell of Ce is wide enough to take in part of the neighbours' states, so its weight in the filled states can be too high.", "These states are calculated without spin–orbit coupling, which would split Ce 4f."], "caution": "The crystal's structure or ground state is in some doubt; see the notes after the results.", "values": {"filled_shells": {"Ce 5d": {"electrons_per_atom": 1.6, "centre_eV": -3.86, "lower_mark_eV": -8.6, "upper_mark_eV": -1.3}, "Ce 4f": {"electrons_per_atom": 0.9, "centre_eV": -1.99, "lower_mark_eV": -4.1, "upper_mark_eV": -0.7}, "O 2p": {"electrons_per_atom": 4.6, "centre_eV": -3.83, "lower_mark_eV": -4.8, "upper_mark_eV": -2.2}, "S 3p": {"electrons_per_atom": 4.5, "centre_eV": -1.96, "lower_mark_eV": -3.9, "upper_mark_eV": -0.8}}, "shares_within_0.3_eV_of_the_valence_band_top_percent": {"S 3p": 66, "Ce 4f": 17, "O 2p": 11, "Ce 5d": 2, "the rest": 4}, "shares_within_0.3_eV_of_the_conduction_band_bottom_percent": {"Ce 4f": 97, "Ce 5d": 1, "S 3p": 1}, "shares_of_the_highest_filled_state_percent": {"S 3p": 67, "Ce 4f": 16, "O 2p": 15, "the rest": 2}, "shares_of_the_lowest_empty_state_percent": {"Ce 4f": 91, "Ce 5d": 8, "the rest": 1}}, "structure": {"origin_choice": 2, "cell": {"a": 3.878, "c": 6.666}, "sites": [["Ce", "2c", 0.25, 0.25, 0.1943], ["O", "2a", 0.75, 0.25, 0], ["S", "2c", 0.25, 0.25, 0.6348]], "relaxed_in": "r²SCAN", "starting_structure": "a calculated one from the Alexandria database"}, "ground_state": {"method": "r²SCAN", "program": "our DFT code", "energy_above_hull_meV_per_atom": 0, "magnetic_order": "none"}, "notes_on_the_results": {"notes": ["The remaining notes are on the crystal's structure and ground state.", "In r²SCAN, a gap as narrow as this crystal's is often half the real one, or less."]}, "run_times": {"this_property": ["Our DFT code, r²SCAN single point with density of states (6 atoms, 320 k-points, 1,764-point k-mesh for the density of states): 32 s on 4 vCPUs (Intel Xeon)."]}}